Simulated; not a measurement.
{"formula": "Zr2IrPt5", "space_group": "Pbam", "property": "Mössbauer parameters", "of": {"nucleus": "193Ir"}, "method": {"name": "r²SCAN", "program": "dft", "known_error": "These runs use's own PAW data, which differ from the ground state's."}, "notes": ["Spin–orbit coupling is left out, which can move the gradients at and beside Ir and Pt. In our tests it moved some heavy elements' by next to nothing, and Bi's in Bi₂Se₃ by over half."], "structure": {"cell": {"a": 5.681, "b": 11.365, "c": 3.99}, "sites": [["Zr", "4g", 0.2435, 0.1224, 0], ["Ir", "2b", 0, 0, 0.5], ["Pt", "2d", 0, 0.5, 0.5], ["Pt", "4g", 0.2496, 0.8756, 0], ["Pt", "4h", 0.0029, 0.7504, 0.5]], "relaxed_in": "r²SCAN", "starting_structure": "a calculated one from the Alexandria database"}, "values": {"sites": {"Ir": {"isomer_shift_mm_per_s": -0.09, "quadrupole_splitting_mm_per_s": -0.85, "Vzz_1e21_V_per_m2": -5.41, "asymmetry": 0.38, "Vzz_axis": "at 89° to its shortest bond (to Zr)"}}}, "ground_state": {"method": "r²SCAN", "program": "dft", "energy_above_hull_meV_per_atom": 10, "magnetic_order": "none"}, "notes_on_the_results": {"notes": ["The parameters are for atoms at rest. Velocities are for the γ ray of 73 keV. The splitting has the sign of eQVzz, for the ground level's tabulated quadrupole moment Q of +751 mb (Stone, IAEA, INDC(NDS)-0833, 2021).", "By Löwdin's projections in the DFT code, Ir's d orbitals hold 8.06 electrons, and dxy + dx²−y² − (dxz + dyz)/2 − dz² is +0.07, with z along the axis of Vzz. These counts move charge from anions to cations, so they compare only between sites with like neighbours, and to about 0.03 electron. A positive imbalance makes Vzz more positive, but uneven p orbitals, which aren't counted, often outweigh it.", "The isomer shift is against Ir metal, from the density at the nucleus by a straight line that is fitted to the measured shifts of 7 sites. So few sites make the known error itself unsure, and five of them are complex ions, which we calculated in salts of our own choice."]}, "run_times": {"this_property": ["r²SCAN single point with electric field gradients (16 atoms, 704 k-points): 2.4 min on 4 vCPUs (Intel Xeon).", "r²SCAN single point with electric field gradients on a coarser k-mesh as a check (16 atoms, 324 k-points): 70 s on 4 vCPUs (Intel Xeon).", "r²SCAN single point (16 atoms, 324 k-points): 38 s on 16 vCPUs (Intel Xeon).", "Together these used 25 vCPU-minutes."]}}